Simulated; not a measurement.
{"formula": "LaScO2S", "space_group": "P4mm", "property": "Pockels effect", "method": {"name": "r²SCAN perturbation theory for χ⁽²⁾, the Raman tensors, the Born charges and the vibrations at Γ, in a clamped cell at 0 K and at low optical frequency", "program": "The DFT code, with our own scripts for combining those by Veithen, Gonze and Ghosez's formula", "known_error": "In our tests on ten bulk crystals with gaps over 1.5 eV in r²SCAN, a main entry was typically 16% from the measured one and 0.6 to 1.3 times it, but three or four times off against films of AlN and GaN, and other entries were rougher."}, "notes": ["r is in Voigt's notation, with x, y and z along a, b and c. Symmetry gives the entries that aren't listed, and all change sign in the inverted crystal.", "Each largest value is over all polarisations of the light and directions of the field. The field's sense, which isn't given, is the one that makes r positive, and its parts' signs follow that.", "A field E changes the refractive index n by −n³rE/2.", "The remaining notes are on the crystal's structure and ground state.", "The gap in r²SCAN is typically 20 to 30% too narrow, by our tests."], "values": {"largest_r_pm_per_V": 5.73, "largest_n3r_pm_per_V": 56.3, "largest_n3r_over_the_permittivity_along_the_field_pm_per_V": 5.33, "of_the_largest_r": {"light_polarised": "along c", "field": "along c", "electrons_part_pm_per_V": 3.57, "ions_part_pm_per_V": 2.16, "clamped_permittivity_along_the_field": 10.6, "vibrations_that_give_most": [{"frequency_cm-1": 223, "part_pm_per_V": 1.11, "kinetic_energy": "42% on S, 40% on La and 14% on Sc"}, {"frequency_cm-1": 328, "part_pm_per_V": 0.65, "kinetic_energy": "62% on Sc and 35% on S"}, {"frequency_cm-1": 442, "part_pm_per_V": 0.4, "kinetic_energy": "82% on O and 10% on S"}]}, "r_pm_per_V": {"r33": -5.73, "r51": 4.53, "r13": 3.84}, "electrons_parts_pm_per_V": {"r33": -3.57, "r51": 1.44, "r13": 1.4}, "ions_parts_pm_per_V": {"r33": -2.16, "r51": 3.09, "r13": 2.43}, "refractive_indices_for_light_polarised": {"across c": 2.171, "along c": 2.142}}, "structure": {"cell": {"a": 3.963, "c": 5.85}, "sites": [["La", "1a", 0, 0, 0], ["Sc", "1b", 0.5, 0.5, 0.35], ["O", "2c", 0.5, 0, 0.2405], ["S", "1b", 0.5, 0.5, 0.7776]], "relaxed_in": "r²SCAN", "starting_structure": "a calculated one from the Alexandria database"}, "ground_state": {"method": "r²SCAN", "program": "dft", "energy_above_hull_meV_per_atom": 29, "magnetic_order": "none"}, "notes_on_the_results": {"notes": ["The electrons' response keeps r²SCAN's own gap, which is about 3.7 eV on its k-mesh, though a mesh can miss the band edges. The cell is clamped, as above its acoustic resonances, so the part that a piezoelectric strain adds is left out.", "The product n³r is largest for about the same light and field as r.", "The ratio of n³r to the clamped permittivity along the field is largest for about the same light and field as r."]}, "run_times": {"this_property": ["r²SCAN DFPT Raman tensors and χ⁽²⁾ with their ground state (5 atoms, 48 k-points, 245-point k-mesh for the density and further k-points of its own for the field's response): 53 s on 16 vCPUs (Intel Xeon).", "r²SCAN DFPT Γ-point phonons, permittivity and Born charges with their ground state (5 atoms, 96 k-points, further k-points of its own for the field's response): 36 s on 4 vCPUs (Intel Xeon).", "Together these used 17 vCPU-minutes."]}}